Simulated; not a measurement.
{"material": "W2As3", "space_group": "C2/m (12)", "method": "Plane-wave PAW DFT in our DFT code, on a perfect, fully ordered crystal, which may really be disordered, or stable only at another pressure or temperature. The main method, r²SCAN, relaxed it at 0 K within its space group, and searched its primitive cell for a lower electronic or magnetic state. Its Fermi surface is in r²SCAN, PBEsol, LAK (the meta-GGA of Lebeda, Aschebrock and Kümmel), HSE06 and r²SCAN with spin–orbit coupling, all from that structure and any moments, with no further search. Spin–orbit coupling is left out unless it's named. The interpolated bands were cut into sheets at a row of energies, for a thermal mean at 295 K, and Chambers's formula was summed over the electrons' semiclassical orbits on them, without magnetic breakdown. Except in any section on phonons, the scattering isn't calculated. Every state is assumed to have either the same mean free path λ or the same relaxation time, whose size then cancels from the weak-field Hall coefficient.", "definitions": "The Hall tensor R is that of E = (R B) × J, and is negative for electrons. Its mean is a third of its trace. The Hall density is 1/|eR|, from that mean, and counts the carriers only for a single round pocket. ρλ is the resistivity times an equal path, and its mean is that of the mean conductivity. The Hall mobility is the size of the mean R over the mean resistivity, so in an anisotropic metal it mixes directions. It's left out where the anisotropy is extreme, or puts it above the mobility for every choice of axes. The ballistic conductance is per area of the named plane. x lies along a, y in the plane of a and b, and z at right angles to both.", "tests": "Our tests, as shares of a Hall tensor's largest component (or of 0.5e-10 m³/C, if that is more), for assumed scattering: in the main method, finer meshes and sheets moved about 4,000 metals' tensors at 0 K by a median 0.3%, about one in 100 by over 10%, and the worst by 56%. Our own sum over the triangles stands in for the orbits where the usual sheets failed, where ρλ differs over tenfold between directions, or where the tensors at 0 and 295 K lie very far apart. In PBEsol, VASP with BoltzTraP2 repeated 131 cells of up to 8 atoms within a median 2.5% for equal paths and 5% for equal times, though a tenth were over about 20% off, and the worst 73%. The finer settings moved the mean transverse magnetoresistance at 100 T nm by a median 0.3% of itself and up to 20%, where it's over 0.001%. HSE06's k-mesh is twice as coarse as the others', and neither it nor the phonons' meshes were tested.", "lab_check": "Our Hall coefficients missed their lab check, which was fixed beforehand for equal paths. In 15 nonmagnetic compounds at room temperature, two of them silicides and none an aluminide, the main method's differed from the measured ones by a median 59%, with one sign wrong, and 5 of 14 elements' signs were wrong too. For equal times the compounds' differed by 57%, with no sign wrong. With the phonons' own scattering they differed by 39%, with no sign wrong, in the 14 that gave a value. Most of the measurements are of films or were read off figures, and three doubtful ones were left out. Other studies of three of our worst misses, which we looked for only afterwards, differ from those used by up to tenfold and lie nearer to ours, so these figures may overstate our errors up to twofold.", "doubts": ["Some of these results are doubtful; see the notes after them."], "with_the_phonons'_scattering": "Its phonons weren't calculated, so its stability is unchecked too.", "Hall_coefficient_at_295_K_for_assumed_scattering_1e-10_m3_C": {"r²SCAN": {"equal_mean_free_paths": {"xx": -6.86, "xz": -0.286, "yy": -0.359, "zx": -0.392, "zz": 2.92, "mean": -1.44}, "equal_relaxation_times": {"xx": -8.21, "xz": -4.28, "yy": 1.44, "zx": -3.39, "zz": 5.72, "mean": -0.348}}, "PBEsol": {"equal_mean_free_paths": {"xx": -8.46, "xz": -1.56, "yy": -0.653, "zx": -1.1, "zz": 0.939, "mean": -2.72}, "equal_relaxation_times": {"xx": -9.5, "xz": -5.8, "yy": 1.25, "zx": -3.91, "zz": 2.9, "mean": -1.78}}, "LAK": {"equal_mean_free_paths": {"xx": -5.31, "xz": 1.56, "yy": 0.319, "zx": 0.694, "zz": 5.02, "mean": 0.008}, "equal_relaxation_times": {"xx": -7.12, "xz": -2.67, "yy": 2.04, "zx": -2.87, "zz": 7.7, "mean": 0.874}}, "HSE06": {"equal_mean_free_paths": {"xx": -3.0, "xz": 2.74, "yy": 0.245, "zx": 1.19, "zz": 7.75, "mean": 1.67}, "equal_relaxation_times": {"xx": -4.29, "xz": -0.454, "yy": 1.02, "zx": -1.19, "zz": 8.67, "mean": 1.8}}, "r²SCAN with spin–orbit coupling": {"equal_mean_free_paths": {"xx": -7.09, "xz": 1.67, "yy": -0.75, "zx": 0.636, "zz": 5.04, "mean": -0.933}, "equal_relaxation_times": {"xx": -5.21, "xz": -2.05, "yy": 4.45, "zx": -2.47, "zz": 9.98, "mean": 3.07}}}, "its_mean_for_equal_paths": {"sign": "The methods disagree on its sign.", "range_across_methods_1e-10_m3_C": 4.39, "as_percent_of_their_mean_size": 320.0, "equal_times_give_the_opposite_sign_in": ["r²SCAN with spin–orbit coupling"]}, "from_that_mean": {"r²SCAN": {"sign": "as of electrons", "Hall_density_1e22_per_cm3": 4.35, "Hall_density_per_atom": 0.761, "Hall_mobility_for_each_nm_of_path_cm2_V_s": 0.482}, "PBEsol": {"sign": "as of electrons", "Hall_density_1e22_per_cm3": 2.29, "Hall_density_per_atom": 0.401, "Hall_mobility_for_each_nm_of_path_cm2_V_s": 0.951}, "HSE06": {"sign": "as of holes", "Hall_density_1e22_per_cm3": 3.75, "Hall_density_per_atom": 0.655, "Hall_mobility_for_each_nm_of_path_cm2_V_s": 0.515}}, "by_band_in_r²SCAN_for_equal_paths": {"about": "The bands near the Fermi level, upwards in energy, but for those with next to no part. Two that a screw axis sticks together on a face of the zone count as one.", "bands": [{"percent_of_the_conductivity": 49.5, "part_of_the_mean_Hall_coefficient_1e-10_m3_C": 10.1}, {"percent_of_the_conductivity": 49.7, "part_of_the_mean_Hall_coefficient_1e-10_m3_C": -10.6}, {"percent_of_the_conductivity": 0.8, "part_of_the_mean_Hall_coefficient_1e-10_m3_C": -0.891}]}, "magnetoresistance": {"about": "The rise of the resistivity in a field, in % and to no finer than 0.001, for equal paths. It depends only on the field times the path. A mean is over fields and currents along x, y and z. These values have no lab check.", "transverse_mean": {"r²SCAN": {"100 T nm": 2.2, "1000 T nm": 74.0}, "PBEsol": {"100 T nm": 2.3, "1000 T nm": 79.0}, "LAK": {"100 T nm": 2.1, "1000 T nm": 71.0}, "HSE06": {"100 T nm": 1.9, "1000 T nm": 68.0}, "r²SCAN with spin–orbit coupling": {"100 T nm": 1.7, "1000 T nm": 71.0}}, "longitudinal_mean": {"r²SCAN": {"100 T nm": 1.2, "1000 T nm": 31.0}, "PBEsol": {"100 T nm": 1.2, "1000 T nm": 31.0}, "LAK": {"100 T nm": 1.2, "1000 T nm": 30.0}, "HSE06": {"100 T nm": 1.1, "1000 T nm": 29.0}, "r²SCAN with spin–orbit coupling": {"100 T nm": 0.84, "1000 T nm": 26.0}}, "in_r²SCAN_at_100_T_nm": {"field along x": {"current along x": 1.1, "current along y": 1.9, "current along z": 1.8}, "field along y": {"current along x": 2.1, "current along y": 1.1, "current along z": 2.4}, "field along z": {"current along x": 2.6, "current along y": 2.4, "current along z": 1.5}}}, "Fermi_surface": {"r²SCAN": {"rho_lambda_1e-16_ohm_m2": {"xx": 24.3, "xz": -0.535, "yy": 36.3, "zx": -0.535, "zz": 31.2, "mean": 29.8}, "mean_speed_1e5_m_s": 3.6, "ballistic_conductance_1e15_S_m2": {"(001)": 0.246, "(100)": 0.275, "(010)": 0.223, "(110)": 0.228, "(101)": 0.253, "(011)": 0.226, "(111)": 0.233}}, "PBEsol": {"rho_lambda_1e-16_ohm_m2": {"xx": 23.1, "xz": 0.386, "yy": 36.1, "zx": 0.386, "zz": 29.6, "mean": 28.6}, "mean_speed_1e5_m_s": 3.48, "ballistic_conductance_1e15_S_m2": {"(001)": 0.258, "(100)": 0.283, "(010)": 0.229, "(110)": 0.233, "(101)": 0.26, "(011)": 0.232, "(111)": 0.239}}, "LAK": {"rho_lambda_1e-16_ohm_m2": {"xx": 25.6, "xz": -1.67, "yy": 36.7, "zx": -1.67, "zz": 32.5, "mean": 30.8}, "mean_speed_1e5_m_s": 3.65, "ballistic_conductance_1e15_S_m2": {"(001)": 0.236, "(100)": 0.269, "(010)": 0.217, "(110)": 0.223, "(101)": 0.248, "(011)": 0.221, "(111)": 0.228}}, "HSE06": {"rho_lambda_1e-16_ohm_m2": {"xx": 26.1, "xz": -2.66, "yy": 38.2, "zx": -2.66, "zz": 36.1, "mean": 32.4}, "mean_speed_1e5_m_s": 4.25, "ballistic_conductance_1e15_S_m2": {"(001)": 0.217, "(100)": 0.262, "(010)": 0.205, "(110)": 0.213, "(101)": 0.234, "(011)": 0.209, "(111)": 0.217}}, "r²SCAN with spin–orbit coupling": {"rho_lambda_1e-16_ohm_m2": {"xx": 27.1, "xz": -1.92, "yy": 38.8, "zx": -1.92, "zz": 34.7, "mean": 32.7}, "mean_speed_1e5_m_s": 3.16, "ballistic_conductance_1e15_S_m2": {"(001)": 0.222, "(100)": 0.254, "(010)": 0.205, "(110)": 0.21, "(101)": 0.233, "(011)": 0.208, "(111)": 0.216}}}, "at_0_K": {"Hall_coefficient_1e-10_m3_C": {"r²SCAN": {"equal_mean_free_paths": {"xx": -7.41, "xz": 0.09, "yy": -1.43, "zx": -0.072, "zz": 1.49, "mean": -2.45}, "equal_relaxation_times": {"xx": -9.27, "xz": -4.04, "yy": 1.09, "zx": -3.2, "zz": 5.39, "mean": -0.93}}}, "largest_change_of_a_component_with_finer_meshes_and_sheets_in_r²SCAN": {"equal_mean_free_paths": {"1e-10_m3_C": 0.007, "percent_of_the_largest_component": 0.1}, "equal_relaxation_times": {"1e-10_m3_C": 0.013, "percent_of_the_largest_component": 0.1}}}, "copper_calculated_likewise": {"Hall_coefficient_at_295_K_1e-10_m3_C": {"with_the_phonons'_scattering": {"r²SCAN": -0.399, "PBEsol": -0.389, "RPBE": -0.477}, "equal_mean_free_paths": {"r²SCAN": -0.357, "PBEsol": -0.358, "LAK": -0.35, "HSE06": -0.375}, "equal_relaxation_times": {"r²SCAN": -0.452, "PBEsol": -0.453, "LAK": -0.444, "HSE06": -0.472}}, "transverse_magnetoresistance_at_100_T_nm_percent": {"r²SCAN": 0.027, "PBEsol": 0.027, "LAK": 0.027, "HSE06": 0.028}}, "structure_in_r²SCAN": {"conventional_cell": {"lengths_A": [13.3401, 3.3219, 9.6086], "angles_deg": [90.0, 124.8, 90.0]}, "primitive_vectors_A": [[6.6701, -1.6609, 0.0], [6.6701, 1.6609, 0.0], [-5.4832, 0.0, 7.8905]], "fractional_sites": [["W", 0.1529, 0.1529, 0.3727], ["W", 0.8471, 0.8471, 0.6273], ["W", 0.2522, 0.2522, 0.1274], ["W", 0.7478, 0.7478, 0.8726], ["As", 0.0854, 0.0854, 0.8135], ["As", 0.9146, 0.9146, 0.1865], ["As", 0.3753, 0.3753, 0.4544], ["As", 0.6247, 0.6247, 0.5456], ["As", 0.3942, 0.3942, 0.8687], ["As", 0.6058, 0.6058, 0.1313]]}, "notes_on_the_results": {"doubts": ["For a field along at least one axis, the Hall coefficient's sign depends on the scattering.", "In r²SCAN its bands' parts of the mean Hall coefficient for equal paths nearly cancel, so unequal scattering could change even its sign."]}, "run_times": ["r²SCAN relaxation of the crystal, with a search for lower electronic states, in our DFT code (10 atoms): 830 s on 32 vCPUs (AMD EPYC).", "r²SCAN Fermi sheets at 295 K, with their orbits in a magnetic field, in our DFT code (10 atoms): 291 s on 16 vCPUs (Intel Xeon).", "r²SCAN Fermi sheets at 0 K, with their orbits in a magnetic field, in our DFT code, 2 runs (10 atoms): 69 to 120 s each on 16 vCPUs (AMD EPYC, Intel Xeon).", "PBEsol Fermi sheets at 295 K, with their orbits in a magnetic field, in our DFT code (10 atoms): 146 s on 16 vCPUs (AMD EPYC).", "LAK Fermi sheets at 295 K, with their orbits in a magnetic field, in our DFT code (10 atoms): 140 s on 16 vCPUs (AMD EPYC).", "HSE06 Fermi sheets at 295 K, with their orbits in a magnetic field, in our DFT code (10 atoms): 381 s on 16 vCPUs (AMD EPYC).", "r²SCAN with spin–orbit coupling Fermi sheets at 295 K, with their orbits in a magnetic field, in our DFT code (10 atoms): 501 s on 16 vCPUs (AMD EPYC 9755)."]}